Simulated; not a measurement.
{"what": "The passage of one Ca atom through monolayer 1T-PtSe₂ with two Se vacancies, one in each face and as close as they can be.", "series": ["Metals through monolayer 1T-PtSe₂ with two Se vacancies, one in each face and as close as they can be (the metal changes)", "Ca through openings in monolayer 1T-PtSe₂ (the opening changes)", "Ca through sheets with two chalcogen vacancies, one in each face and as close as they can be (the sheet changes)"], "method": "Plane-wave PAW DFT in our DFT code, with a smooth cutoff about 570 eV, Gaussian smearing of 0.01 eV, a dipole correction and a search for lower electronic states at each minimum and top. Structures, and every value that names no other method, are from r²SCAN+rVV10 on Γ alone, at its own lattice constant. The values of HSE06+rVV10, rev-vdW-DF2, RPBE are single points at those structures, and not their own minima or saddles. HSE06's rVV10 has our DFT code's own fitted damping. RPBE has no dispersion. Each value under energies includes the change that r²SCAN+rVV10 gave on a Γ-centred 3×3 k-mesh. The periodic cell is neutral, with one guest, and the sheet free-standing, with no substrate, metal film or field. Energies are static, with no zero-point or thermal terms, and with collinear spin and no spin–orbit coupling.", "search": "The learned potential PET-MAD-S 1.6 proposed the structures: it dropped the atom on up to ten spots of each face (or of one, where they're alike) and put it at 16 random places in the sheet, all within 3.4 Å of the defect's middle, and relaxed 14 ways through, of which 3 had their minima relaxed in DFT. The minima and tops given here were then relaxed in r²SCAN+rVV10, with every atom free and the cell fixed, the tops by a climbing elastic band. The atom was also dropped into the widest channel in r²SCAN+rVV10 itself. The path is the lowest over all those hops, which may be joined through copies by symmetry. Hops that looked far lower than the highest weren't climbed. No path was tried on which the atom stays behind in place of one of the sheet's, so a lower route may exist.", "lab_check": "The barriers are unchecked, as we found no measured one for a metal's passage through a known opening. Against related measurements, mostly on supported sheets or bulk crystals, r²SCAN+rVV10 missed two of our marks. Taking a top under the free atom's energy plus 0.3 eV as passable, it gave 4 of 5 reported outcomes (3 of them inferred with DFT's help), but not the only one that was blocked, Au at bilayer silica. For K on graphene it gave a binding 46% (0.46 eV) stronger, and a height just over 7% lower, than those on graphite, against marks of 25% and 7%. It met our marks on 6 bond lengths in graphene's holes (1.2% off on average; 4 are EXAFS fits of N-doped carbon powders) and on adatoms' sites and magnetism (5 of 6 right, but not Co's site).", "known_errors": "The search can miss a lower path or minimum. A second one, with other random starts and twice the effort, moved 5 of 58 random cases' barriers by over 0.1 eV: one down by 0.4 eV (53%), and four up by 8 to 14%. Another learned potential led DFT to a barrier over 0.1 eV lower in 2 of 27 (by 4 to 5%), and to such a deeper minimum in 1 of 28 (by 7% of its binding). Cells about twice as large moved 10 barriers by 0.05 eV on average (1.5% of their mean, but 45% of the smallest), and their binding energies by up to 7%, though the cases that depend most on the k-mesh weren't among them. In 4 cases VASP, on the same structures, differed by up to 0.02 eV in the barrier (at most 8%) and up to 0.13 eV in the binding energy (29% of that one).", "definitions": "A minimum counts if the guest has pulled none of the sheet's atoms from its place and lies within 4.2 Å of the defect's axis, or else only where no other was found. A landing is the lowest such one that an atom dropped from that side relaxed into, which can lie within the sheet, or at which the proposed paths stopped at over 1.8 Å from the middle on that side, if the way from there has the same top. A barrier is the path's top over that landing, so it leaves out the energy to get away again afterwards. The binding energy is the free atom's and the empty sheet's, less that of the deepest minimum that counts, which needn't lie on the path. A height is over the sheet's middle plane, as that lies about the atom. The solid metal is fcc Ca.", "empty_sheet": {"cell": "Pt16Se30", "unstrained_lattice_constant_A": 3.684, "faces_are_alike": true, "widest_straight_channel_radius_to_the_nuclei_A": 2.01, "cell_moment_muB": {"r²SCAN+rVV10": 0.0, "HSE06+rVV10": 0.0, "rev-vdW-DF2": 0.0, "RPBE": 0.0}, "highest_filled_and_lowest_empty_level_from_the_upper_vacuum_eV": {"r²SCAN+rVV10": [-5.62, -4.86], "HSE06+rVV10": [-5.77, -4.76]}, "about": "This is the lowest form that was found from starts near the plain cut. One whose atoms have hopped to other sites could be lower.", "largest_move_as_the_opening_relaxed_A": 0.13}, "free_atom_moment_muB": {"r²SCAN+rVV10": 0.0, "HSE06+rVV10": 0.0, "rev-vdW-DF2": 0.0, "RPBE": 0.0}, "outcome": "In r²SCAN+rVV10 the opening holds the atom 2.2 eV more tightly than the perfect sheet does, so getting away costs more than passing.", "energies": {"barrier_from_above_eV": {"r²SCAN+rVV10": 1.34, "HSE06+rVV10": 1.24, "rev-vdW-DF2": 1.35, "RPBE": 1.52}, "binding_energy_eV": {"r²SCAN+rVV10": 5.11, "HSE06+rVV10": 4.87, "rev-vdW-DF2": 4.53, "RPBE": 3.94}, "top_over_the_free_atom_eV": {"r²SCAN+rVV10": -3.77, "HSE06+rVV10": -3.63, "rev-vdW-DF2": -3.17, "RPBE": -2.42}, "deepest_minimum_over_the_solid_metal_eV": {"r²SCAN+rVV10": -2.88}, "top_over_the_solid_metal_eV": {"r²SCAN+rVV10": -1.54}, "deepest_minimum_over_an_adatom_on_the_perfect_sheet_eV": {"r²SCAN+rVV10": -2.21, "HSE06+rVV10": -2.18, "rev-vdW-DF2": -2.1, "RPBE": -2.04}, "top_over_an_adatom_on_the_perfect_sheet_eV": {"r²SCAN+rVV10": -0.87, "HSE06+rVV10": -0.94, "rev-vdW-DF2": -0.75, "RPBE": -0.52}}, "agreement": {"barrier_from_above": "The 4 functionals span 0.28 eV (21% of r²SCAN+rVV10's value), and agree on the sign.", "binding_energy": "The 4 functionals span 1.17 eV (23% of r²SCAN+rVV10's value), and agree on the sign.", "top_over_the_free_atom": "The 4 functionals span 1.35 eV (36% of r²SCAN+rVV10's value), and agree on the sign."}, "rates": {"about": "log₁₀ of the passages a second of an atom at the upper landing, by Arrhenius's law with an assumed, and not calculated, attempt frequency of 10¹³ per second. It leaves out getting away on the far side, and the atom's leaving by easier ways.", "at_100_C": {"r²SCAN+rVV10": -5.1, "HSE06+rVV10": -3.7, "rev-vdW-DF2": -5.2, "RPBE": -7.5, "spread_in_decades": 3.8}, "at_400_C": {"r²SCAN+rVV10": 3.0, "HSE06+rVV10": 3.7, "rev-vdW-DF2": 2.9, "RPBE": 1.6, "spread_in_decades": 2.1}}, "landing_from_above": {"height_A": 1.82, "nearest_neighbours_A": {"Pt": [2.7, 3.0], "Se": [2.81, 3.03]}, "guest_hirshfeld_moment_muB": 0.0, "guest_bader_charge_e": 1.48, "sheet_bonds_opened": ["Pt–Se from 2.51 to 3.98 Å"], "largest_move_of_a_sheet_atom_A": 0.76, "cell_moment_muB": {"r²SCAN+rVV10": 0.0, "HSE06+rVV10": 0.0, "rev-vdW-DF2": 0.0, "RPBE": 0.0}, "highest_filled_and_lowest_empty_level_from_the_upper_vacuum_eV": {"r²SCAN+rVV10": [-4.98, -4.37], "HSE06+rVV10": [-5.2, -4.27]}}, "top_of_the_path": {"height_A": 0.0, "nearest_neighbours_A": {"Pt": [2.61, 2.61, 3.14, 3.14], "Se": [3.11, 3.11, 3.11, 3.11]}, "guest_hirshfeld_moment_muB": 0.0, "guest_bader_charge_e": 1.42, "largest_move_of_a_sheet_atom_A": 0.9, "cell_moment_muB": {"r²SCAN+rVV10": 0.0, "HSE06+rVV10": 0.0, "rev-vdW-DF2": 0.0, "RPBE": 0.0}, "highest_filled_and_lowest_empty_level_from_the_upper_vacuum_eV": {"r²SCAN+rVV10": [-5.46, -4.9], "HSE06+rVV10": [-5.73, -4.78]}, "energy_of_bending_the_sheet_alone_eV": 2.51}, "path": {"about": "From above to below, in r²SCAN+rVV10, without the finer mesh. Energies count from the landing from above, and the images' include the smearing's entropy.", "steps": [{"minimum_eV": 0.0, "height_A": 1.82, "nearest_neighbours_A": {"Pt": [2.7, 3.0], "Se": [2.81, 3.03]}}, {"hop": "climbed", "top_eV": 1.29, "images_height_A": [1.82, 2.1, 2.0, 1.2, 0.0, -1.24, -2.01, -2.09, -1.82], "images_eV": [0.0, 0.47, 0.46, 0.96, 1.29, 0.95, 0.46, 0.47, 0.0], "images_cell_moment_muB": [0, 0, 0, 0, 0, 0, 0, 0, 0]}, {"minimum_eV": 0.0, "height_A": -1.82, "nearest_neighbours_A": {"Pt": [2.7, 3.0], "Se": [2.81, 3.03]}}], "crosses_this_far_from_the_axis_A": 0.0, "higher_paths_tops_eV": [1.42, 1.49]}, "structures": {"about": "Cartesian positions in Å, from r²SCAN+rVV10, of the guest and of 24 of the sheet's atoms about its way.", "cell": [[14.737, 0.0, 0.0], [-7.368, 12.763, 0.0], [0.0, 0.0, 17.0]], "empty": ["Pt -0.85 1.48 0.00", "Pt -2.74 4.75 0.00", "Se -0.89 3.64 1.27", "Se -2.71 2.59 -1.27", "Pt 2.74 -4.75 0.00", "Pt 0.85 -1.48 0.00", "Se 2.71 -2.59 1.27", "Se 0.89 -3.64 -1.27", "Pt 2.72 1.57 -0.09", "Se 4.52 0.53 1.29", "Se 2.66 -0.51 -1.37", "Pt 0.90 4.73 -0.05", "Se 2.72 3.66 1.29", "Se 0.89 2.56 -1.37", "Pt 4.55 -1.58 -0.05", "Se 4.64 2.68 -1.32", "Se -4.64 -2.68 1.32", "Pt -4.55 1.58 0.05", "Se -2.66 0.51 1.37", "Se -4.52 -0.53 -1.29", "Pt -0.90 -4.73 0.05", "Pt -2.72 -1.57 0.09", "Se -0.89 -2.56 1.37", "Se -2.72 -3.66 -1.29"], "landing_from_above": ["Ca 0.36 1.73 1.72", "Pt -0.96 0.89 -0.48", "Pt -2.76 4.79 0.10", "Se -0.95 4.20 1.73", "Se -2.64 2.60 -1.19", "Pt 2.73 -4.73 -0.05", "Pt 0.91 -1.33 -0.04", "Se 2.77 -2.61 1.27", "Se 0.87 -3.58 -1.31", "Pt 2.75 1.49 -0.08", "Se 4.58 0.50 1.27", "Se 2.75 -0.53 -1.42", "Pt 0.87 4.71 0.07", "Se 2.73 3.59 1.37", "Se 0.83 2.43 -1.33", "Pt 4.59 -1.60 -0.08", "Se 4.68 2.71 -1.33", "Se -4.63 -2.71 1.28", "Pt -4.58 1.61 0.04", "Se -2.66 0.53 1.27", "Se -4.56 -0.50 -1.32", "Pt -0.90 -4.69 0.04", "Pt -2.77 -1.57 0.06", "Se -0.85 -2.48 1.30", "Se -2.72 -3.65 -1.32"], "top_of_the_path": ["Ca 0.00 0.00 0.00", "Pt -1.31 2.26 0.00", "Pt -2.77 4.80 0.00", "Se -0.85 4.00 1.59", "Se -3.04 2.74 -1.59", "Pt 2.77 -4.80 0.00", "Pt 1.31 -2.26 0.00", "Se 3.04 -2.74 1.59", "Se 0.85 -4.00 -1.59", "Pt 2.72 1.57 -0.03", "Se 4.55 0.55 1.33", "Se 2.77 -0.62 -1.28", "Pt 0.94 4.84 0.07", "Se 2.75 3.66 1.33", "Se 0.85 2.71 -1.28", "Pt 4.67 -1.61 0.07", "Se 4.64 2.68 -1.39", "Se -4.64 -2.68 1.39", "Pt -4.67 1.61 -0.07", "Se -2.77 0.62 1.28", "Se -4.55 -0.55 -1.33", "Pt -0.94 -4.84 -0.07", "Pt -2.72 -1.57 0.03", "Se -0.85 -2.71 1.28", "Se -2.75 -3.66 -1.33"]}, "run_times": ["relaxation with r²SCAN+rVV10 in our DFT code (3 atoms): 9 s on 8 vCPUs (AMD EPYC).", "starting structures, relaxed by the learned potential PET-MAD-S 1.6 (46 atoms): 24 s on 4 vCPUs (AMD EPYC).", "r²SCAN+rVV10 relaxations in our DFT code, with searches for lower electronic states, 25 runs (46 to 47 atoms): 107 to 827 s each on 16 vCPUs (AMD EPYC, AMD EPYC 9755, Intel Xeon).", "a search for resting places and paths, by the learned potential PET-MAD-S 1.6 (47 atoms): 443 s on 8 vCPUs (Intel Xeon).", "r²SCAN+rVV10 climbing elastic band in our DFT code, with a search for lower electronic states at its top, 5 runs (47 atoms): 916 to 4,609 s each on 16 vCPUs (AMD EPYC, Intel Xeon).", "single points in our DFT code, with searches for lower electronic states, by r²SCAN+rVV10, rev-vdW-DF2, RPBE, 4 runs (1 to 47 atoms): 54 to 1,721 s each on 16 vCPUs (AMD EPYC, AMD EPYC 9755).", "HSE06+rVV10 single point in our DFT code, started from r²SCAN+rVV10's, with searches for lower electronic states, 2 runs (47 atoms): 47 to 55 s each on one H100.", "single points in our DFT code, with searches for lower electronic states, by r²SCAN+rVV10 (46 atoms): 361 s on 16 vCPUs (AMD EPYC 9755).", "HSE06+rVV10 single point in our DFT code, started from r²SCAN+rVV10's, with searches for lower electronic states, 2 runs (1 to 46 atoms): 15 to 36 s each on one H200.", "r²SCAN+rVV10 relaxation of the solid metal in our DFT code (1 atoms): 28 s on 8 vCPUs (AMD EPYC)."]}